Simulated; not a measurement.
{"formula": "ZnBeSe2", "space_group": "P3m1", "property": "band gap under pressure", "method": {"name": "r²SCAN, from cells of slightly less and more volume with the shape and atoms relaxed, at 0 K", "program": "dft", "known_error": "In our tests of r²SCAN on nine mostly stiff crystals without moments, the gap's dE/d ln V was on average 1.0 eV from the measured one and its dE/dP 7 meV per GPa, though a soft crystal's error per GPa can be many times that."}, "notes": ["The remaining notes are on the crystal's structure and ground state.", "The gap in r²SCAN is typically 20 to 30% too narrow, by our tests."], "structure": {"cell": {"a": 3.819, "c": 6.321}, "sites": [["Zn", "1a", 0, 0, 0], ["Be", "1b", "1/3", "2/3", 0.496], ["Se", "1a", 0, 0, 0.3854], ["Se", "1b", "1/3", "2/3", 0.8489]], "relaxed_in": "r²SCAN", "starting_structure": "a calculated one from the Alexandria database"}, "values": {"gap_slope_with_pressure_meV_per_GPa": 58.4, "gap_slope_with_log_volume_eV": -4.11, "least_direct_gap_slope_with_log_volume_eV": -4.11, "hydrostatic_bulk_modulus_GPa": 70.4}, "ground_state": {"method": "r²SCAN", "program": "dft", "energy_above_hull_meV_per_atom": 48, "band_gap_eV": 2.86, "magnetic_order": "none"}, "notes_on_the_results": {"notes": ["With 2% less and more volume (steps of 0.02 in ln V), and the shape and atoms relaxed, the pressure changes by +1.46 and −1.35 GPa, which is a bulk modulus of 70.4 GPa. Each 1% of volume changes a by 0.36% and c by 0.28%.", "The r²SCAN gap changes by +82 meV when squeezed and by −83 meV when stretched, so dE/d ln V is −4.11 eV and dE/dP is 58.4 meV per GPa.", "The gap stays direct, so the least direct gap has nearly the same slope."]}, "run_times": {"this_property": ["r²SCAN relaxation in a fixed cell, 5 runs (4 atoms, 576 k-points): from 13 s (1 step) to 37 s (3 steps) on 4 vCPUs (Intel Xeon), summing to 2.0 min.", "r²SCAN single point with band energies, 3 runs (4 atoms, 144 k-points, bands at 38 k-points): 8 s each on 4 vCPUs (Intel Xeon), summing to 24 s.", "Together these used 9.7 vCPU-minutes."]}}